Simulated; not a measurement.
{"formula": "In7GaP8", "space_group": "F-43m", "property": "spin–orbit splittings at the band edges", "method": {"name": "r²SCAN with spin–orbit coupling", "program": "dft", "known_error": "In our tests on 11 semiconductors with no atom heavier than tellurium, r²SCAN's split-off energies were typically 5% under the measured ones (in Carrier and Wei, arXiv:cond-mat/0403409), while its gaps are usually too narrow, and its spin splittings have had only one test against measurement (Sakano et al., arXiv:1205.3005)."}, "notes": ["The bands, and so the gap, were made self-consistent with spin–orbit coupling, with no atom moved."], "caution": "The crystal's structure or ground state is in some doubt; see the notes after the results.", "values": {"r²SCAN_gap_without_the_coupling_eV": 1.05, "r²SCAN_gap_with_the_coupling_eV": 1.02, "valence_top_at": "Γ", "conduction_bottom_at": "Γ", "valence_split_off_energy_eV": 0.095, "valence_spin_splitting_meV": 0, "conduction_spin_splitting_meV": 0, "conduction_spin_splitting_coefficient_α_eV_Å": "under 0.05"}, "structure": {"cell": {"a": 11.661}, "sites": [["In", "4a", 0, 0, 0], ["In", "24g", 0.0004, 0.25, 0.25], ["Ga", "4b", 0.5, 0.5, 0.5], ["P", "16e", 0.3804, 0.3804, 0.3804], ["P", "16e", 0.875, 0.875, 0.875]], "relaxed_in": "r²SCAN+rVV10", "starting_structure": "an ordered model of a disordered alloy, made by putting other elements into a structure from the Materials Project or the Crystallography Open Database and relaxing it with the learned potential PET-OMat"}, "ground_state": {"method": "r²SCAN+rVV10", "program": "dft", "energy_above_hull_meV_per_atom": 14, "magnetic_order": "none"}, "notes_on_the_results": {"notes": ["Without the coupling, the valence edge at Γ is a threefold level. With it, the edge there is fourfold, counting spins, and a twofold level lies 95 meV lower, which is the split-off energy.", "Without the coupling, the conduction edge isn't a threefold level that lies clear of the other bands, so it gets no split-off energy.", "Spins at the valence edge: the band's two branches lie within 1 meV of each other. At Γ the level is fourfold, or nearly, so no one linear coefficient describes it.", "Spins at the conduction edge: the band's two branches lie within 1 meV of each other. Near Γ they have no splitting that is linear in k, or one with a coefficient under 0.05 eV Å.", "The remaining notes are on the crystal's structure and ground state.", "At its size, the gap in r²SCAN+rVV10 is typically 20 to 40% too narrow, by our tests, and can be under half the real one."]}, "run_times": {"this_property": ["r²SCAN single point, 2 runs (16 atoms): 5 s (3×3×3 k-mesh) and 8 s (5×5×5 k-mesh) on 4 vCPUs (AMD EPYC).", "r²SCAN single point with band energies, 2 runs (16 atoms, 3×3×3 k-mesh): 6 s (bands at 2 k-points) and 12 s (bands at 22 k-points) on 4 vCPUs (AMD EPYC).", "r²SCAN+SOC single point with band energies (16 atoms, 3×3×3 k-mesh, with a search for the band edges over many further k-points): 27 s on 16 vCPUs (AMD EPYC).", "Together these used 9.3 vCPU-minutes."]}}